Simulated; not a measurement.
{"formula": "K2OsO2(OH)4", "space_group": "I4/mmm", "property": "relaxed structure and formation energy", "method": {"name": "r²SCAN", "program": "our DFT code", "known_error": "On oxides and halides in our tests, it missed measured formation enthalpies by 0.07 eV per atom and volumes by 1% on average. Its competing phases and elements may have used any of our builds. Put on one zero, their energies agreed within 0.13 meV per atom in nine of ten, but about one magnetic run in fifty ended in another state."}, "notes": ["A learned potential took the relaxation's first steps, and DFT finished it. No distortion of lower symmetry was looked for, except any that an order of spins or orbitals brings, so the crystal may be unstable against one.", "The values with spin–orbit coupling rest on a further run, with no atom moved. All the others leave it out. In our tests on six compounds, our DFT code and VASP differed by 0.01 eV per atom on average in the coupling's effect on the formation energy.", "The hull is built from a list of measured and predicted phases of these elements, in the same method. Most of those were relaxed by a learned potential and then loosely by DFT, which in a few left the potential's cell as it was.", "In our tests the cohesive energies of 22 transition metals missed by 0.4 eV per atom on average, and a compound carries its elements' errors in proportion.", "The formation energy leaves out zero-point energy, which matters with so much hydrogen.", "A label such as O1 counts that element's sites, in the structure's order.", "The formation energy is relative to bcc K, hcp Os, O₂ molecules and H₂ molecules."], "caution": "Some of these results are doubtful; see the notes after them.", "values": {"formation_energy_eV_per_atom": -1.083, "energy_above_hull_meV_per_atom": 250, "cohesive_energy_eV_per_atom": 3.87, "band_gap_eV": 0.47, "gap_is_direct": true, "least_direct_gap_eV": 0.47, "density_g_per_cm3": 4.41, "volume_Å3_per_atom": 10.66, "magnetic_order": "none", "formation_energy_with_spin_orbit_eV_per_atom": -1.094, "band_gap_with_spin_orbit_eV": 0.52, "least_direct_gap_with_spin_orbit_eV": 0.61, "dimensions_of_bonding": 3, "is_polar": false, "nearest_neighbours_Å": {"O–H": 0.96, "Os–O": 1.77, "K–O": 2.84}, "neighbours": {"K": "12 O (8 at 2.84 and 4 at 3.18 Å) [distorted KO₁₂ cuboctahedron]", "Os": "6 O (2 at 1.77 and 4 at 1.98 Å) [OsO₆ octahedron, uneven bonds]", "O1": "1 Os at 1.77 Å and 4 K at 3.18 Å", "O2": "1 H at 0.96 Å, 1 Os at 1.98 Å and 4 K at 2.84 Å", "H": "1 O at 0.96 Å, facing 2 O at 2.27 Å (O–H···O 134°)"}, "shortest_distances_of_other_pairs_Å": {"K–K": 3.42, "K–Os": 3.61}, "lowest_mixture_of_other_formulas": [{"formula": "KOH·4H2O", "space_group": "P2_1/c", "share_of_atoms": 0.433, "formation_energy_eV_per_atom": -1.154, "structure_is_from": "the Materials Project"}, {"formula": "K3OsO4(OH)2", "space_group": "P2_1/m", "share_of_atoms": 0.288, "formation_energy_eV_per_atom": -1.484, "structure_is_by_analogy": true}, {"formula": "KOsO3", "space_group": "Pn-3", "share_of_atoms": 0.192, "formation_energy_eV_per_atom": -1.479, "structure_is_from": "Alexandria"}, {"formula": "KOsO4", "space_group": "I4_1/a", "share_of_atoms": 0.086, "formation_energy_eV_per_atom": -1.404, "structure_is_by_analogy": true}], "energy_above_that_mixture_meV_per_atom": 250}, "measured": ["Measured: volume 11.30 Å³/atom (173 K, diffraction)."], "structure": {"cell": {"a": 6.366, "c": 6.841}, "sites": [["K", "4d", 0, 0.5, 0.25], ["Os", "2a", 0, 0, 0], ["O", "4e", 0, 0, 0.2594], ["O", "8h", 0.2198, 0.2198, 0], ["H", "8h", 0.3261, 0.3261, 0]], "relaxed_in": "r²SCAN", "before_relaxation": {"source": "a calculated one from the Materials Project", "space_group": "I4/mmm", "cell": {"a": 6.412, "c": 6.924}, "sites": [["K", "4d", 0, 0.5, 0.25], ["Os", "2a", 0, 0, 0], ["O", "4e", 0, 0, 0.2612], ["O", "8h", 0.2204, 0.2204, 0], ["H", "8h", 0.3276, 0.3276, 0]]}}, "notes_on_the_results": {"notes": ["With a gap as narrow as this crystal's, r²SCAN can put the wrong valley lowest, as it does in Ge.", "No other structure of this formula was found to lie lower.", "No moments survive from a start with parallel spins.", "The band gap is direct, at the zone-boundary point k = (0.5, 0.5, 0). Here k is in the reciprocal axes of the conventional cell.", "In r²SCAN, a gap as narrow as this crystal's is often half the real one, or less."]}, "run_times": {"relaxation_and_ground_state": ["Our DFT code, r²SCAN single point (13 atoms, 4×4×4 k-mesh, spin-polarised): 8 s on 4 vCPUs (AMD EPYC).", "Our DFT code, r²SCAN relaxation (13 atoms, 5×5×5 k-mesh, 8 steps): 13 s on 4 vCPUs (AMD EPYC).", "Our DFT code, r²SCAN single point, 2 runs (13 atoms): 7 s (5×5×5 k-mesh) and 8 s (256 k-points) on 4 vCPUs (AMD EPYC).", "Our DFT code, r²SCAN single point with band energies, 2 runs (13 atoms, 192 k-points): 8 s (bands at 4 k-points) and 12 s (bands at 94 k-points) on 4 vCPUs (AMD EPYC).", "Our DFT code, r²SCAN+SOC single point with band energies (13 atoms, 5×5×5 k-mesh, bands at 10 k-points): 6 s on 16 vCPUs (AMD EPYC).", "Together these used 5.3 vCPU-minutes."]}}